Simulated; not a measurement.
{"formula": "Sr2Pd3In5", "space_group": "Cmc2_1", "property": "relaxed structure and formation energy", "method": {"name": "r²SCAN", "program": "dft", "known_error": "On alloys and other crystals with few anions or none in our tests, it missed measured formation enthalpies by 0.05 eV per atom and volumes by 1.5% on average. Its competing phases and elements may have used any of our builds. Put on one zero, their energies agreed within 0.13 meV per atom in nine of ten, but about one magnetic run in fifty ended in another state."}, "notes": ["A learned potential took the relaxation's first steps, and DFT finished it. No distortion of lower symmetry was looked for, except any that an order of spins or orbitals brings, so the crystal may be unstable against one.", "The hull is built from a list of measured and predicted phases of these elements, in the same method. Most of those were relaxed by a learned potential and then loosely by DFT, which in a few left the potential's cell as it was.", "In our tests the cohesive energies of 22 transition metals missed by 0.4 eV per atom on average, and a compound carries its elements' errors in proportion.", "The states at the Fermi level are averaged over about 0.1 eV.", "A label such as Sr1 counts that element's sites, in the structure's order.", "The formation energy is relative to fcc Sr (ferromagnetic in r²SCAN, unlike the real metal; the moments lower that metal by about 8 meV per Sr atom), fcc Pd (ferromagnetic in r²SCAN, unlike the real metal; the moments lower that metal by about 10 meV per Pd atom) and tetragonal In."], "values": {"formation_energy_eV_per_atom": -0.63, "energy_above_hull_meV_per_atom": 45, "cohesive_energy_eV_per_atom": 3.42, "band_gap_eV": 0.0, "states_at_fermi_level_per_eV_per_atom": 0.48, "unenhanced_sommerfeld_coefficient_mJ_per_K2_per_mol_of_atoms": 1.13, "density_g_per_cm3": 7.61, "volume_Å3_per_atom": 23.32, "magnetic_order": "none", "dimensions_of_bonding": 3, "is_polar": true, "nearest_neighbours_Å": {"Pd–In": 2.74, "Sr–Pd": 2.95}, "neighbours": {"Sr1": "5 Pd (1 at 2.95, 2 at 3.25 and 2 at 3.44 Å) and 8 In at 3.35 to 3.60 Å", "Sr2": "4 Pd (2 at 3.21 and 2 at 3.46 Å) and 10 In at 3.32 to 3.63 Å", "Pd1": "6 In (1 at 2.77, 3 at 2.84 and 2 at 3.12 Å) and 3 Sr (1 at 2.95 and 2 at 3.21 Å)", "Pd2": "7 In at 2.78 to 2.84 Å and 2 Sr at 3.46 Å", "Pd3": "5 In at 2.74 to 2.90 Å and 4 Sr (2 at 3.25 and 2 at 3.44 Å)", "In1": "3 Pd (2 at 2.74 and 1 at 2.84 Å), 5 In (1 at 3.07, 2 at 3.45 and 2 at 3.59 Å) and 4 Sr (2 at 3.42, 1 at 3.44 and 1 at 3.47 Å)", "In2": "4 Pd (1 at 2.77, 1 at 2.83 and 2 at 2.84 Å), 5 In (1 at 2.97, 2 at 3.31 and 2 at 3.32 Å) and 3 Sr (2 at 3.40 and 1 at 3.48 Å)", "In3": "3 Pd (2 at 2.78 and 1 at 2.82 Å), 4 In (1 at 2.97, 1 at 3.07 and 2 at 3.32 Å) and 3 Sr (2 at 3.32 and 1 at 3.44 Å)", "In4": "4 Pd (1 at 2.78, 1 at 2.86 and 2 at 3.12 Å), 5 In (3 at 3.31 and 2 at 3.59 Å) and 3 Sr (2 at 3.60 and 1 at 3.63 Å)", "In5": "4 Pd (2 at 2.84, 1 at 2.87 and 1 at 2.90 Å), 3 In (1 at 3.31 and 2 at 3.45 Å) and 5 Sr (2 at 3.35, 1 at 3.39 and 2 at 3.47 Å)"}, "shortest_distances_of_other_pairs_Å": {"Sr–Sr": 3.97}, "lowest_mixture_of_other_formulas": [{"formula": "SrPdIn2", "space_group": "Cmcm", "share_of_atoms": 0.733, "formation_energy_eV_per_atom": -0.697, "structure_is_from": "the Materials Project"}, {"formula": "Pd2In3", "space_group": "P-3m1", "share_of_atoms": 0.167, "formation_energy_eV_per_atom": -0.556, "structure_is_from": "the Materials Project"}, {"formula": "SrPd3In2", "space_group": "P6mm", "share_of_atoms": 0.1, "formation_energy_eV_per_atom": -0.719, "structure_is_from": "our own calculations"}], "energy_above_that_mixture_meV_per_atom": 45}, "structure": {"cell": {"a": 4.633, "b": 26.833, "c": 7.502}, "sites": [["Sr", "4a", 0, 0.0241, 0], ["Sr", "4a", 0, 0.3246, 0.0718], ["Pd", "4a", 0, 0.1095, 0.7517], ["Pd", "4a", 0, 0.271, 0.5873], ["Pd", "4a", 0, 0.4495, 0.7894], ["In", "4a", 0, 0.0994, 0.3752], ["In", "4a", 0, 0.2059, 0.8846], ["In", "4a", 0, 0.2106, 0.2803], ["In", "4a", 0, 0.3732, 0.5238], ["In", "4a", 0, 0.4477, 0.1713]], "relaxed_in": "r²SCAN", "before_relaxation": {"source": "a calculated one from the Alexandria database", "space_group": "Cmc2_1", "cell": {"a": 4.665, "b": 27.123, "c": 7.548}, "sites": [["Sr", "4a", 0, 0.0238, 0], ["Sr", "4a", 0, 0.3243, 0.0722], ["Pd", "4a", 0, 0.1101, 0.7522], ["Pd", "4a", 0, 0.271, 0.5851], ["Pd", "4a", 0, 0.451, 0.7889], ["In", "4a", 0, 0.0995, 0.3744], ["In", "4a", 0, 0.2064, 0.8815], ["In", "4a", 0, 0.2099, 0.28], ["In", "4a", 0, 0.3733, 0.5286], ["In", "4a", 0, 0.4472, 0.1726]]}}, "notes_on_the_results": {"notes": ["Another structure of this formula, one from Alexandria in space group Ibam, lies 12 meV per atom below the crystal. That structure has a formation energy of −0.642 eV per atom and 23.9 Å³ per atom, and is listed with 20 atoms in its primitive cell. On its own mesh of k-points, that structure's gap is zero in r²SCAN.", "No lower state came from starting with parallel or opposed spins."]}, "run_times": {"relaxation_and_ground_state": ["The learned potential PET-MAD, first guess at the structure, which DFT may not use (20 atoms): 17 s on 4 vCPUs (AMD EPYC).", "r²SCAN single point, 2 runs (20 atoms): 38 s (20 k-points, spin-polarised) and 68 s (80 k-points, light settings) on 4 vCPUs (Intel Xeon).", "r²SCAN single point, 10 runs (20 atoms): from 15 s (80 k-points, spin-polarised, light settings) to 56 s (288 k-points) on 16 vCPUs, summing to 5.7 min.", "r²SCAN relaxation (20 atoms, 135 k-points, 4 steps): 40 s on 16 vCPUs (Intel Xeon).", "r²SCAN single point with band energies (20 atoms, 120 k-points, bands at 118 k-points): 84 s on 16 vCPUs (Intel Xeon).", "Together these used 2.2 vCPU-hours."]}}